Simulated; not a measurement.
{"formula": "PrGaO3", "space_group": "Pnma", "property": "surface energy and band edges", "of": {"face": "(1 0 0)", "termination": "2 O, with Pr at 1.00 Å beneath it as cut"}, "method": {"name": "r²SCAN on a slab, with HSE06 for the band edges that are marked so", "program": "our DFT code", "known_error": "In our tests on ten faces, ionisation energies were on average 0.4 eV off in HSE06 and 0.8 in r²SCAN, and up to 1.1 and 1.7 too low (MgO), and seven faces' affinities 0.3 and 0.4 eV off on average, and up to 0.9 and 1.2; the surface energy is untested."}, "notes": ["The band edges are the crystal's own, and leave out the face's states in the gap.", "The cut breaks 18.8 Pr–O (2.52 to 3.06 Å) and 9.4 Ga–O (1.99 Å) bonds per nm², for the two new faces together.", "The band edges leave out the 4f levels of Pr, which may really lie in the gap and set the ionisation energy or the affinity.", "The slab is bare and stoichiometric. A learned potential (PET-OMat) chose its cut and starting positions, from which r²SCAN relaxed it, with its middle held. A reconstruction may have been missed.", "The remaining notes are on the crystal's structure and ground state.", "Pr is calculated as trivalent, with its 4f electrons held in the core, so their moment and levels are left out. Its PAW file is pslibrary's, regenerated with an added f projector that was set by agreement with VASP.", "Pr's filled 4f level can really lie above the anions' bands, and narrow the gap greatly.", "The gap in r²SCAN is usually too narrow, unless a real 4f level lies inside it."], "caution": "The crystal's structure or ground state is in some doubt; see the notes after the results.", "structure": {"cell": {"a": 5.505, "b": 7.757, "c": 5.477}, "sites": [["Pr", "4c", 0.0358, 0.25, 0.4913], ["Ga", "4a", 0, 0, 0], ["O", "4c", 0.4863, 0.25, 0.5746], ["O", "8d", 0.2178, 0.5403, 0.7187]], "relaxed_in": "r²SCAN", "starting_structure": "a calculated one from the Materials Project", "slab": {"atoms": 60, "thickness_A": 16.5, "surface_cell": {"a": 5.48, "b": 7.76, "gamma": 90.0}}}, "values": {"surface_energy_J_per_m2": 1.43, "ionisation_energy_eV": 6.88, "electron_affinity_eV": 2.38, "ionisation_energy_hse06_eV": 7.59, "electron_affinity_hse06_eV": 2.07, "gap_at_face_eV": 3.25, "filled_surface_states_above_valence_top_eV": 0.45, "empty_surface_states_below_conduction_bottom_eV": 0.8, "tensile_surface_stress_averaged_over_directions_N_per_m": 1.3, "outer_atoms_move_out_from_slab_middle_A": {"O": -0.22}}, "ground_state": {"method": "r²SCAN", "program": "our DFT code", "energy_above_hull_meV_per_atom": 0, "magnetic_order_without_4f_moments": "none"}, "notes_on_the_results": {"notes": ["The remaining notes are on the crystal's structure and ground state.", "Only estimates put some other structures of this formula higher, so one may still be lower. They rest partly on a stored DFT result in VASP's r²SCAN, shifted by a fit to the scale of our DFT code's r²SCAN, and partly on structures that a learned potential relaxed, and DFT didn't."]}, "run_times": {"this_property": ["The learned potential PET-OMat, first guess at the structure, which DFT may not use (20 atoms): 8 s on 4 vCPUs (Intel Xeon).", "The learned potential PET-OMat, screening and relaxations of candidate slabs, 3 runs (at most 128 atoms): from 74 s (1 face) to 11 min (12 faces) on 16 vCPUs (AMD EPYC), summing to 14 min.", "Our DFT code, r²SCAN relaxation in a fixed cell (80 atoms, 6 k-points, cell with vacuum, 7 steps): 5 s on one H100 GPU.", "Our DFT code, r²SCAN relaxation in a fixed cell, 2 runs (40 atoms, 9 k-points, cell with vacuum): 1.7 min (8 steps) and 2.3 min (7 steps) on 4 vCPUs (Intel Xeon).", "Our DFT code, r²SCAN single point (80 atoms, 6 k-points, cell with vacuum): 4 s on one H100 GPU.", "Our DFT code, r²SCAN single point, 5 runs: from 7 s (20 atoms, 60 k-points) to 44 s (40 atoms, 12 k-points, cell with vacuum) on 4 vCPUs (Intel Xeon 6975P-C), summing to 1.9 min.", "Our DFT code, r²SCAN relaxation in a fixed cell, 2 runs (60 atoms, 9 k-points, cell with vacuum, 7 steps): 31 to 33 s each on 16 vCPUs (AMD EPYC).", "Our DFT code, r²SCAN single point, 2 runs (60 atoms, 12 k-points, cell with vacuum): 22 to 24 s each on 16 vCPUs (AMD EPYC).", "Our DFT code, r²SCAN single point, 2 runs (40 atoms, 6 k-points, cell with vacuum): 27 to 31 s each on 4 vCPUs (AMD EPYC).", "Our DFT code, r²SCAN single point with band energies, 2 runs (60 atoms, 12 k-points, bands at 22 k-points, cell with vacuum): 47 to 55 s each on 16 vCPUs (AMD EPYC).", "Our DFT code, r²SCAN single point with band energies, 2 runs (20 atoms, bands at 1 k-point): 10 s (24 k-points) and 11 s (32 k-points) on 4 vCPUs (AMD EPYC).", "Our DFT code, HSE06 single point with band energies (20 atoms, 24 k-points, bands at 2 k-points): 55 s on 16 vCPUs (AMD EPYC).", "Our DFT code, HSE06 single point, 2 runs (40 atoms, 6 k-points, cell with vacuum): 6.9 to 7.0 min each on 16 vCPUs (AMD EPYC).", "Together these used 9.0 vCPU-hours and 9 s of an H100.", "These runs were for 3 cuts of its faces together."]}}